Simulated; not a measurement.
{"formula": "RbNiPaSe3", "space_group": "Cmcm", "property": "effective masses", "method": {"name": "r²SCAN+rVV10 without spin–orbit coupling or phonons, as the bare bands' conductivity masses, averaged over each edge's carriers at 300 K", "program": "The DFT code and BoltzTraP2 26.3.1"}, "notes": ["A carrier's mass is the harmonic mean over directions.", "The distance to the next band is the least at one k-point, among the states within 0.1 eV of the edge.", "Values are capped at 50 mₑ. A heavier mass is only rough, and the interpolation's noise can make it far too light.", "In reality an actinide's 5f bands are much changed by spin–orbit coupling and by correlation, which are left out, so the figures for any edge that is made of them are only a rough guide.", "Coordinates of k are in the reciprocal axes of the conventional cell.", "The remaining notes are on the crystal's structure and ground state.", "Few compounds of Pa have been made, so a missing competing phase is likelier than usual.", "With spin–orbit coupling a gap in r²SCAN+rVV10 is usually too narrow, so it needn't be nearer the real one than the gap without."], "caution": "Some of these results are doubtful; see the notes after them.", "structure": {"cell": {"a": 4, "b": 15.139, "c": 10.347}, "sites": [["Rb", "4c", 0, 0.2584, 0.25], ["Ni", "4c", 0, 0.5276, 0.25], ["Pa", "4a", 0, 0, 0], ["Se", "4c", 0, 0.9373, 0.25], ["Se", "8f", 0, 0.3771, 0.5665]], "relaxed_in": "r²SCAN+rVV10", "starting_structure": "a calculated one from the Alexandria database"}, "values": {"electron_mass_mₑ": 16, "electron_masses_by_direction_mₑ": {"along a": 5.7, "along b": "over 50", "along c": "over 50"}, "electron_density_of_states_mass_mₑ": 23, "effective_density_of_conduction_states_at_300_K_per_cm3": 2.7e+21, "conduction_bottom_at": "zone-boundary point k = (0.5, 0.5, 0)", "distance_to_the_next_conduction_band_eV": 0.0, "hole_mass_mₑ": 3.0, "hole_masses_by_direction_mₑ": {"along a": 1.1, "along c": 9.8, "along b": "over 50"}, "hole_density_of_states_mass_mₑ": 6.4, "effective_density_of_valence_states_at_300_K_per_cm3": 4e+20, "valence_top_at": "zone-boundary point k = (0, 1, 0)", "distance_to_the_next_valence_band_eV": 0.0}, "ground_state": {"method": "r²SCAN+rVV10", "program": "dft", "energy_above_hull_meV_per_atom": 0, "magnetic_order": "none"}, "notes_on_the_results": {"notes": ["Electrons, whose edge lies at the zone-boundary point k = (0.5, 0.5, 0): 5.72 mₑ along a, 150 along b and 150 along c, with a harmonic mean of 16.0. Their density-of-states mass, with all bands and valleys, is 22.7 mₑ. At the edge's own wavevector, the next band lies 0.02 eV higher. Among the states within 0.1 eV of the edge, that vertical distance falls to zero.", "Holes, whose edge lies at the zone-boundary point k = (0, 1, 0): 1.10 mₑ along a, 9.82 along c and 530 along b, with a harmonic mean of 2.96. Their density-of-states mass, with all bands and valleys, is 6.35 mₑ. At the edge's own wavevector, the next band lies 0.09 eV lower. Among the states within 0.1 eV of the edge, that vertical distance falls to zero.", "HSE06 puts the conduction bottom at zone-boundary point k = (0, 1, 0), so the electrons' masses may differ from these.", "The gap of these bands, 0.53 eV, is well under HSE06's with spin–orbit coupling, 1.26, so their edges may be other states than the real ones, or have other shapes.", "The remaining notes are on the crystal's structure and ground state.", "At its size, the gap in r²SCAN+rVV10 is typically 20 to 40% too narrow, by our tests, and can be under half the real one."], "on_the_method": {"known_error": "We have no test on bands as narrow as its electrons', whose masses depend strongly on the functional, and whose real carriers often hop as small polarons."}}, "run_times": {"this_property": ["r²SCAN+rVV10 single point with band energies, 5 runs (12 atoms, 80 k-points): from 13 s (bands at 42 k-points) to 48 s (bands at 320 k-points) on 16 vCPUs, summing to 2.5 min.", "r²SCAN+rVV10 single point with band energies (12 atoms, 80 k-points, bands at 2 k-points): 39 s on 4 vCPUs (Intel Xeon).", "BoltzTraP2, band interpolation and Boltzmann transport (12 atoms, 13 bands, 491 irreducible k-points): 5 s on 4 vCPUs (AMD EPYC).", "Together these used 43 vCPU-minutes."]}}